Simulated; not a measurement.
{"formula": "NiCu", "space_group": "C2/m", "property": "plasma frequency and Fermi velocity", "method": {"name": "r²SCAN", "program": "The DFT code and BoltzTraP2 26.3.1", "known_error": "In our tests on 28 metals, its plasma frequencies missed the measured ones by 13% in the median and were mostly too high, most of all in the magnets Fe and FeSn, at 1.7 and 2.6 times the measured."}, "notes": ["BoltzTraP2 interpolated the bands from 1862 irreducible k-points. The sums over the Fermi surface are at 300 K, without spin–orbit coupling. The plasma frequency is Drude's, unscreened. All electrons are taken to have one mean free path λ, which isn't calculated. Correlations that make electrons heavier are left out.", "These are the figures of the magnetic order that is given, and can change much with that order."], "caution": "The crystal's structure or ground state is in some doubt; see the notes after the results.", "structure": {"cell": {"a": 9.123, "b": 2.48, "c": 4.327, "beta": 116.84}, "sites": [["Ni", "4i", 0.1282, 0, 0.463], ["Cu", "4i", 0.3766, 0, 0.0436]], "relaxed_in": "r²SCAN", "starting_structure": "a calculated one from the Alexandria database"}, "values": {"plasma_frequency_eV": 4.56, "rms_fermi_velocity_1e5_m_per_s": 3.91, "resistivity_times_mean_free_path_1e-16_ohm_m2": 9.81, "lowest_plasma_frequency_eV": 3.82, "highest_plasma_frequency_eV": 5.21, "resistivity_times_mean_free_path_along_best_axis_1e-16_ohm_m2": 7.14, "resistivity_times_mean_free_path_along_worst_axis_1e-16_ohm_m2": 13.1}, "ground_state": {"method": "r²SCAN", "program": "dft", "energy_above_hull_meV_per_atom": 65, "magnetic_order": "antiferromagnetic"}, "notes_on_the_results": {"notes": ["The plasma frequency is 5.21 eV along b, 4.55 at 8° from the normal to the ab plane and 3.82 at 8° from a, with a root mean square of 4.56. On their own k-mesh, these sums have 0.57 states per eV and atom at the Fermi level.", "The resistivity times λ is 7.14 × 10⁻¹⁶ Ω m² along b, 11.2 at 5° from the normal to the ab plane and 13.1 at 5° from a, with a harmonic mean of 9.81.", "The remaining notes are on the crystal's structure and ground state.", "Another structure of this formula, one from the Materials Project in space group R-3m, lies 26 meV per atom below the crystal.", "DFT often gives a metal weak moments that the real one lacks, so this one's may not be real."]}, "run_times": {"this_property": ["r²SCAN single point with band energies, 9 runs (8 atoms, 2,880 k-points, spin-polarised): from 39 s to 52 s (both of those: bands at 466 k-points) on 16 vCPUs (AMD EPYC), summing to 6.6 min.", "BoltzTraP2, band interpolation and Boltzmann transport, 3 runs (8 atoms): from 19 s (20 bands, 241 irreducible k-points) to 29 s (22 bands, 1,862 irreducible k-points) on 4 vCPUs, summing to 70 s.", "Together these used 1.8 vCPU-hours."]}}